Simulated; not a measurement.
{"subject": "Segregation of C to the coincidence interface of Cu(111) with β-Si3N4(0001)", "series": ["Guests at the coincidence interface of Cu(111) with β-Si3N4(0001), in which the guest changes", "C at the interfaces of Cu (fcc), in which the other material or the faces that meet changes"], "method": "Plane-wave PAW r²SCAN, at a cutoff of 510 eV, with no spin–orbit coupling, zero-point energy or entropy. The periodic cell has 116 sites and one guest for every 0.50 nm² of the interface, 7.6 Å from its images. Its size is fixed, and its second interface, whose atoms are held, is 14.0 Å away across the Cu. The learned potential PET-MAD proposed forms at the interface from 58 starts. r²SCAN relaxed 7 of those forms, mostly the likeliest to be lowest. The perfect crystal, in a cell of 108 sites, was searched likewise. The starts had the guest both on sites and in holes, and an atom that it replaces goes to the perfect crystal. A guest beside a vacancy wasn't tried, and a large one may lie lower there. Nor was it tried on the sites of the Si3N4 or inside that, where it may lie lower. Relaxations ran to 0.015 eV/Å, looser than the program's default, on 6 k-points with a Gaussian smearing of 0.25 eV. Each energy is a single point on 42 k-points, at a smearing of 0.15 eV, with a search for lower electronic states, extrapolated to no smearing. In those the program solves a few k-points and interpolates to the rest, which isn't its default, and the search's trials take a coarser mesh. The other cells' meshes are about as dense. The other methods are such single points on r²SCAN's lowest structures, scaled to their own volume of Cu: PBEsol (480 eV, lengths × 0.9964) and RPBE (480 eV, lengths × 1.0269). Neighbours are an element's atoms up to 1.25 times as far as its nearest. A segregation energy is a form's energy less that of the guest's lowest form in the perfect crystal, so a negative one means that the interface binds it. Whether the guest would dissolve or precipitate isn't tested.", "known_errors": "In our tests on 6 cases at interfaces, twice the area moved the lowest segregation energy by 0.04 eV on average (8% of the mean size, and at most 0.11 eV), and the change in the work of separation by 0.07 eV on average (8% of the mean size, and at most 0.18 eV). Harder searches on other potentials found a form over 0.05 eV lower, in the bulk or at the interface, in none of 20 random cases, and on the faces in 4 of 20. None of those tests had a compound wire or SiO2. ", "lab_check": "Too few measurements could be compared to pass or fail our segregation energies at interfaces. Against the only one, a loosely measured enthalpy at Al's interface with Al₂O₃, r²SCAN bound the guest too weakly, by 57% of the measured size.", "clean_interface": {"method": "r²SCAN", "surface_cells_of_wire_and_partner": [9, 1], "angle_between_their_shortest_lattice_vectors_deg": 0.0, "wire_strain_percent": 0, "partner_principal_strains_percent": [-0.3, -0.3], "wire_thickness_A": 14.0, "partner_thickness_A": 11.8, "wire_atoms_in_a_full_layer": 9, "wire_atoms_added_at_the_interface": -3, "wires_outer_layers": [{"atoms": 6, "spacing_from_the_partners_first_layer_A": 1.36}], "pairs_across_the_interface": {"Cu-N": {"shortest_A": 2.0, "within_2.44_A": {"pairs_per_nm2": 12.0, "mean_A": 2.01}}, "Cu-Si": {"shortest_A": 2.43, "within_2.92_A": {"pairs_per_nm2": 12.0, "mean_A": 2.51}}}, "work_of_separation_J_m2": 2.74, "parted_face": "The faces keep the interface's own arrangement or number of atoms, so they aren't both perfect.", "work_of_adhesion_against_a_perfect_face_J_m2": 2.17, "work_of_parting_one_layer_within_the_wire_J_m2": 2.68, "found_by": "learned potentials' searches over translations and the number of the wire's atoms, with the lowest forms relaxed in r²SCAN. The orientation and termination were chosen, and the interface was kept sharp."}, "in_the_perfect_crystal": [{"form": "interstitial", "r²SCAN": {"nearest_site_of_the_clean_cell_A": 1.79, "guest_to_neighbours_A": {"Cu": [1.9, 1.9, 1.91, 1.91, 1.91, 1.91]}, "guest_Voronoi_volume_A3": 6.9, "largest_move_of_the_host_A": 0.12, "guest_Bader_charge_e": -1.01, "guest_Hirshfeld_moment_muB": 0.0}, "PBEsol": {"guest_Hirshfeld_moment_muB": 0.0}, "RPBE": {"guest_Hirshfeld_moment_muB": 0.0}}, {"form": "off its site, with one Cu site left empty 1.6 Å away", "r²SCAN": {"site_without_the_guest": {"neighbours": "12 Cu at a mean 2.53 Å", "Voronoi_volume_A3": 11.4}, "guest_off_that_site_A": 1.55, "guest_to_neighbours_A": {"Cu": [1.89, 1.89, 1.89, 1.89, 2.05]}, "guest_Voronoi_volume_A3": 9.7, "largest_move_of_the_host_A": 0.09, "guest_Bader_charge_e": -0.89, "guest_Hirshfeld_moment_muB": 0.0, "above_the_lowest_eV": 1.0}}], "at_the_interface": [{"form": "interstitial, 1.1 Å from the plane", "such_places_per_nm2": 6.02, "r²SCAN": {"nearest_site_of_the_clean_cell_A": 1.58, "guest_to_neighbours_A": {"Si": [1.89], "Cu": [1.95, 1.97, 1.99, 2.01]}, "guest_Voronoi_volume_A3": 9.1, "largest_move_of_the_host_A": 0.4, "guest_Bader_charge_e": -1.48, "guest_Hirshfeld_moment_muB": 0.0, "segregation_energy_eV": -1.14}, "PBEsol": {"guest_Hirshfeld_moment_muB": 0.0}, "RPBE": {"guest_Hirshfeld_moment_muB": 0.0}}, {"form": "interstitial, 1.8 Å from the plane", "such_places_per_nm2": 2.01, "r²SCAN": {"nearest_site_of_the_clean_cell_A": 1.73, "guest_to_neighbours_A": {"Cu": [1.88, 1.88, 1.89, 1.91, 1.91, 1.91]}, "guest_Voronoi_volume_A3": 6.8, "largest_move_of_the_host_A": 0.17, "guest_Bader_charge_e": -1.08, "guest_Hirshfeld_moment_muB": 0.0, "segregation_energy_eV": -0.24}}, {"form": "interstitial, 1.7 Å from the plane", "such_places_per_nm2": 2.01, "r²SCAN": {"nearest_site_of_the_clean_cell_A": 1.77, "guest_to_neighbours_A": {"Cu": [1.91, 1.91, 1.91, 1.93, 1.94, 1.94]}, "guest_Voronoi_volume_A3": 7.1, "largest_move_of_the_host_A": 0.14, "guest_Bader_charge_e": -1.04, "guest_Hirshfeld_moment_muB": 0.0, "segregation_energy_eV": -0.18}}, {"form": "interstitial, 3.7 Å from the plane", "such_places_per_nm2": 6.02, "r²SCAN": {"nearest_site_of_the_clean_cell_A": 1.72, "guest_to_neighbours_A": {"Cu": [1.89, 1.9, 1.91, 1.91, 1.93, 1.93]}, "guest_Voronoi_volume_A3": 7.0, "largest_move_of_the_host_A": 0.21, "guest_Bader_charge_e": -1.01, "guest_Hirshfeld_moment_muB": 0.0, "segregation_energy_eV": -0.03}}, {"form": "off its site, 3.2 Å from the plane, with one Cu site left empty 3.2 Å away", "such_places_per_nm2": 6.02, "r²SCAN": {"site_without_the_guest": {"neighbours": "1 N at a mean 2.01 Å, 7 Cu at a mean 2.57 Å and 3 Si at a mean 2.94 Å", "Voronoi_volume_A3": 12.8}, "guest_off_that_site_A": 3.17, "guest_to_neighbours_A": {"Cu": [1.92, 1.98, 1.99, 2.01, 2.01]}, "guest_Voronoi_volume_A3": 8.6, "largest_move_of_the_host_A": 1.17, "guest_Bader_charge_e": -0.98, "guest_Hirshfeld_moment_muB": 0.0, "segregation_energy_eV": 0.18}}, {"form": "interstitial, 1.4 Å from the plane", "such_places_per_nm2": 2.01, "r²SCAN": {"nearest_site_of_the_clean_cell_A": 1.93, "guest_to_neighbours_A": {"N": [1.44], "Cu": [1.95, 1.95, 1.96]}, "guest_Voronoi_volume_A3": 9.6, "largest_move_of_the_host_A": 0.5, "guest_Bader_charge_e": -0.22, "guest_Hirshfeld_moment_muB": 0.0, "segregation_energy_eV": 0.35}}], "lowest_form": {"segregation_energy_eV": {"r²SCAN": -1.14, "PBEsol": -0.99, "RPBE": -1.0}, "agreement": "The methods agree on the sign. In r²SCAN, PBEsol and RPBE the interface binds the guest. They span 0.15 eV, or 13% of the largest."}, "cohesion": {"method": "The cell is parted between its two materials by 13 Å of vacuum, with a dipole correction, and relaxed. The change in the work of separation is the guest's energy on the faces less that in its lowest form at the interface (Rice and Wang's measure), so a positive one strengthens it and a negative one embrittles it. This is ideal brittle parting, with no plasticity, and it matters only as far as the guest gathers there. r²SCAN relaxed 8 of the potential's forms on the faces. The two materials stay joined at the cell's second interface.", "lab_check": "This sort missed its lab check, of the sign of a guest's effect on adhesion. With the guest in the lowest form that counted on either face, r²SCAN (in some cases r²SCAN+rVV10) had the right sign in 12 of 13 cases where it lowers a measured adhesion, and in 6 of 11 where it raises one (3 of 11 before we found values on oxides' faces unsound, and stopped counting them). With the guest kept on the wire's face those were 9 of 13 and 9 of 11. Most of the measurements are loose, and a bare face can be far more reactive than a real one.", "doubts": ["Some of these results are doubtful; see the notes after them."], "with_the_guest_on_the_face_of_the_wire": {"form": "added, 0.3 Å beyond the outermost plane of the face of Cu", "r²SCAN": {"guest_to_neighbours_A": {"Cu": [1.87, 1.87, 1.89, 1.94, 2.33]}, "largest_move_of_the_host_A": 0.62, "guest_Bader_charge_e": -0.89, "guest_Hirshfeld_moment_muB": 0.0, "change_in_work_function_eV": 0.29, "segregation_energy_eV": -0.64}, "PBEsol": {"guest_Hirshfeld_moment_muB": 0.0}, "RPBE": {"guest_Hirshfeld_moment_muB": 0.0}, "change_in_work_of_separation_eV_per_guest": {"r²SCAN": 0.51, "PBEsol": 0.39, "RPBE": 0.59}}, "with_the_guest_on_the_face_of_the_other_material": {"form": "added, 0.2 Å beyond the outermost plane of the face of Si3N4", "r²SCAN": {"guest_to_neighbours_A": {"N": [1.17]}, "largest_move_of_the_host_A": 1.32, "guest_Bader_charge_e": 0.71, "guest_Hirshfeld_moment_muB": 0.0, "change_in_work_function_eV": -1.24}, "PBEsol": {"guest_Hirshfeld_moment_muB": 0.0}, "RPBE": {"guest_Hirshfeld_moment_muB": 0.0}}, "notes_on_the_results": {"doubts": ["Relaxed again without the guest, the host of the form on the Si3N4 ends in another form, 0.19 eV below the clean parted cell in r²SCAN. The guest's energies there count from that host. If it takes that form only once the guest has gone, they're too high by as much.", "The clean Cu parts more easily within itself, so this isn't where the joint would break, and its own atoms may also gain by staying on the other face.", "So its faces are metastable, and the value of a guest that disturbs them is unsure by up to about 0.7 eV.", "The bare Si3N4 is rough and soft. "]}}, "structure": {"about": "The lowest form at the interface, relaxed in r²SCAN, in Å, from the guest outwards. The interface is normal to z.", "cell": [[7.585, 0.0, 0.0], [-3.792, 6.569, 0.0], [0.0, 0.0, 25.863]], "atoms": "C 0.00 0.00 0.00; Si -0.65 0.36 1.73; Cu 0.48 -1.85 0.37; Cu 1.84 0.58 0.41; Cu -0.86 -0.96 -1.53; Cu 0.39 1.24 -1.54; Cu 1.73 -0.93 -1.60; Cu -2.13 -1.82 0.45; N -0.87 2.08 1.74; N -2.21 -0.35 1.84; Cu -2.09 1.24 -1.64; N 0.16 -0.15 3.22; N 1.67 -2.17 1.88; N 1.87 2.04 1.84; Cu -3.26 0.51 0.41; Cu 3.04 -1.77 0.44; Cu 0.44 -3.18 -1.66; Cu 3.01 1.23 -1.65; Si 0.52 3.12 1.83; Cu 0.43 -0.22 -3.67; Si 1.57 -1.16 3.26; Si -2.47 2.72 1.84; Cu -2.09 -0.23 -3.67; Cu -0.82 1.98 -3.66; N 2.95 -0.13 3.21; Cu -0.85 -2.39 -3.65; Cu 1.68 1.97 -3.64; Si -3.05 -0.82 3.27; Si 2.73 1.58 3.27; Cu 4.21 -0.97 -1.61; Cu 2.95 -3.14 -1.65; Cu 1.69 -2.39 -3.68; Cu 2.96 -0.22 -3.71; Si -0.64 0.34 4.70; Cu -4.44 2.64 0.42; N -3.28 2.28 3.31; N -0.85 2.05 4.71; N -2.22 -0.37 4.73; Cu -3.36 1.97 -3.71; N 1.54 -2.10 4.73; N 1.94 2.06 4.75; Si 0.54 3.08 4.75; Cu -0.83 0.54 -5.73; Cu 0.42 -1.66 -5.73; Si -2.43 2.75 4.74; Cu 1.68 0.53 -5.75; N 4.36 -2.53 3.31; Cu 4.23 -2.40 -3.68; N 0.16 -0.15 6.17; Cu -2.10 -1.66 -5.73; Cu 0.43 2.72 -5.74; Si 1.56 -1.16 6.19; Cu 5.46 -3.17 -1.58; Cu 2.96 -1.67 -5.76; Cu -3.36 0.53 -5.76; Cu -2.09 2.72 -5.75; N 2.96 -0.14 6.18; Si -3.04 -0.82 6.19; Si 2.75 1.58 6.19; N -3.25 2.29 6.20; Si -0.64 0.34 7.64; Cu -4.63 2.73 -5.72; Cu -0.83 -0.91 -7.78; Cu 0.41 1.28 -7.83; N -2.21 -0.37 7.64; N -0.84 2.05 7.65; N 4.36 -2.54 6.20; Cu 1.69 -0.92 -7.80; N 1.54 -2.11 7.64; N 1.95 2.06 7.65; Cu -2.08 1.29 -7.83; Si 0.55 3.08 7.66; Cu 0.43 -3.11 -7.79; Cu 2.96 1.28 -7.80; Si -2.42 2.74 7.65; Cu 4.23 -0.92 -7.81; Cu 2.97 -3.13 -7.84; N 0.17 -0.15 9.10; Si 1.56 -1.17 9.09; N 2.96 -0.14 9.12; Si -3.04 -0.83 9.09; Si 2.76 1.57 9.09; Cu 0.43 -0.15 -9.86; N -3.24 2.28 9.11; Cu 5.48 -3.10 -7.79; Cu -2.05 -0.15 -9.85; Cu -0.83 -2.35 -9.81; Cu 1.66 2.05 -9.85; Cu 2.96 -0.17 -9.83; Cu 1.69 -2.41 -9.85; Cu -0.83 2.02 -10.15; N 4.36 -2.55 9.11; Cu -3.35 2.02 -9.86; Si -0.63 0.33 10.59; N -2.21 -0.37 10.54; N -0.84 2.04 10.62; N 1.56 -2.13 10.54; N 1.94 2.06 10.54; Cu 4.22 -2.37 -9.87; Si 0.54 3.08 10.59; Si -2.42 2.72 10.59; Cu 0.43 -1.66 -11.83; Cu 1.69 0.70 -11.85; N 0.18 -0.16 12.02; Cu -2.05 -1.57 -11.83; Si 1.53 -1.19 11.98; Cu -0.77 0.51 -12.21; Cu -3.26 0.53 -11.85; Cu 2.86 -1.67 -11.85; N 2.96 -0.15 11.98; Si -3.01 -0.86 11.98; Si 2.76 1.61 11.98; Cu 0.46 2.87 -12.21; N -3.25 2.26 12.02; Cu -2.19 2.75 -12.21; Cu -4.68 2.80 -11.83; N 4.36 -2.54 12.02"}, "run_times": ["relaxations with the learned potential PET-MAD, which propose the guest's sites, 4 runs (108 to 116 atoms): 87 to 351 s each on 16 vCPUs (AMD EPYC, Intel Xeon).", "r²SCAN relaxation, 31 runs (108 to 117 atoms): 95 to 1,262 s each on 8 vCPUs (AMD EPYC, Intel Xeon).", "r²SCAN single point, with a search for lower electronic states, in the DFT code, 9 runs (108 to 117 atoms): 29 to 81 s each on one H200.", "PBEsol stresses of the perfect crystal, for its lattice, in the DFT code (1 atoms): 4 s on 16 vCPUs (AMD EPYC).", "PBEsol single point, with a search for lower electronic states, in the DFT code, 2 runs (109 to 117 atoms): 508 to 1,091 s each on 16 vCPUs (AMD EPYC, Intel Xeon).", "PBEsol single point, with a search for lower electronic states, in the DFT code, 4 runs (108 to 117 atoms): 19 to 27 s each on one H200.", "RPBE stresses of the perfect crystal, for its lattice, in the DFT code (1 atoms): 5 s on 16 vCPUs (AMD EPYC).", "RPBE single point, with a search for lower electronic states, in the DFT code, 2 runs (109 to 117 atoms): 420 to 1,801 s each on 16 vCPUs (AMD EPYC, Intel Xeon).", "RPBE single point, with a search for lower electronic states, in the DFT code, 3 runs (108 to 117 atoms): 30 to 59 s each on one H100.", "r²SCAN single point, with a search for lower electronic states, in the DFT code, 5 runs (116 to 117 atoms): 584 to 946 s each on 16 vCPUs (AMD EPYC).", "RPBE single point, with a search for lower electronic states, in the DFT code, 4 runs (116 to 117 atoms): 24 to 36 s each on one H200.", "r²SCAN single point, with a search for lower electronic states, in the DFT code, 2 runs (116 to 117 atoms): 44 to 108 s each on one H100.", "r²SCAN relaxation (117 atoms): 317 s on 16 vCPUs (AMD EPYC).", "PBEsol single point, with a search for lower electronic states, in the DFT code, 3 runs (116 to 117 atoms): 34 to 77 s each on one H100."]}